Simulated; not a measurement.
{"formula": "MnAl2Te4", "space_group": "I-4", "property": "magnetic ground state among collinear orders", "method": {"name": "r²SCAN+rVV10", "program": "dft", "known_error": "On insulators without a U in our tests, it told rightly whether a magnet has a net moment or is an antiferromagnet in 124 of 135, missed measured ordered moments by 0.4 μB on average, and gave an order to 9 of 22 that really have none. Its competing phases and elements may have used one too. Put on one zero, their energies agreed within 0.13 meV per atom in nine of ten, but about one magnetic run in fifty ended in another state."}, "notes": ["The moments are spins alone, and a site's is that within a sphere whose radius is about 0.4 of its atom's shortest bond.", "The values with spin–orbit coupling rest on a further run, with no atom moved and the spins started along c. All the others leave it out.", "Without a U, the gap in r²SCAN+rVV10 of a compound with moments on an open d shell can be several times too narrow.", "With spin–orbit coupling a gap in r²SCAN+rVV10 is usually too narrow, so it needn't be nearer the real one than the gap without."], "caution": "Some of these results are doubtful; see the notes after them.", "values": {"magnetic_order": "antiferromagnetic", "kind_of_order_is_decided_in_this_method": true, "net_moment_μB_per_formula_unit": 0.0, "site_moments_μB": {"Mn": [4.38, -4.38]}, "with_spin_orbit": {"sizes_of_spin_moments_μB": {"Mn": 4.38}}, "without_it_on_the_same_k_points": {"sizes_of_spin_moments_μB": {"Mn": 4.38}}, "list_of_orders": [{"order": "the ground state's order (spins opposed in half of the Mn–Mn pairs at 6.11 Å and half at 7.31 Å)", "energy_meV_per_magnetic_atom": -5.4}, {"order": "spins opposed in all of the Mn–Mn pairs at 6.11 Å and half at 7.31 Å", "energy_meV_per_magnetic_atom": -2.3}, {"order": "spins opposed in none of the Mn–Mn pairs at 6.11 Å and all at 7.31 Å", "energy_meV_per_magnetic_atom": -2.0}, {"order": "parallel spins", "energy_meV_per_magnetic_atom": 0}]}, "structure": {"cell": {"a": 6.11, "c": 11.792}, "sites": [["Mn", "2a", 0, 0, 0], ["Al", "2b", 0, 0, 0.5], ["Al", "2c", 0, 0.5, 0.25], ["Te", "8g", 0.2322, 0.2529, 0.6342]], "relaxed_in": "r²SCAN+rVV10", "starting_structure": "a calculated one from the Alexandria database"}, "ground_state": {"method": "r²SCAN+rVV10", "program": "dft", "energy_above_hull_meV_per_atom": 0}, "notes_on_the_results": {"notes": ["By their coarse meshes of k-points, the list's energies can be several meV off.", "Spins are opposed in half of the Mn–Mn pairs at 6.11 Å and in half at 7.31 Å. The spins form alternating (101) layers, 5.4 Å apart. With its spins parallel, the net moment is 5.00 μB per formula unit, which counts the spin outside the spheres too.", "This is the lowest state found from four collinear starts. The list's distances and energies, per Mn, are from rougher runs with fewer k-points, on the structure relaxed from parallel spins. With the full k-points, and relaxed only where that promised a gain, this state lies 5.2 meV per Mn below parallel spins. Relaxing this order promised next to no gain, so its structure is the one to which the parallel start relaxed."]}}